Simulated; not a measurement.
{"formula": "BaAgGe2", "space_group": "Cmcm", "property": "plasma frequency and Fermi velocity", "method": {"name": "r²SCAN", "program": "The DFT code and BoltzTraP2 26.3.1", "known_error": "In our tests on 28 metals, its plasma frequencies missed the measured ones by 13% in the median and were mostly too high, most of all in the magnets Fe and FeSn, at 1.7 and 2.6 times the measured."}, "notes": ["BoltzTraP2 interpolated the bands from 3112 irreducible k-points. The sums over the Fermi surface are at 300 K, without spin–orbit coupling. The plasma frequency is Drude's, unscreened. All electrons are taken to have one mean free path λ, which isn't calculated. Correlations that make electrons heavier are left out."], "values": {"plasma_frequency_eV": 4.07, "rms_fermi_velocity_1e5_m_per_s": 6.46, "resistivity_times_mean_free_path_1e-16_ohm_m2": 20.4, "lowest_plasma_frequency_eV": 2.44, "highest_plasma_frequency_eV": 5.11, "resistivity_times_mean_free_path_along_best_axis_1e-16_ohm_m2": 12.8, "resistivity_times_mean_free_path_along_worst_axis_1e-16_ohm_m2": 50.7}, "structure": {"cell": {"a": 4.813, "b": 19.049, "c": 4.372}, "sites": [["Ba", "4c", 0, 0.1055, 0.25], ["Ag", "4c", 0, 0.3244, 0.25], ["Ge", "4c", 0, 0.4642, 0.25], ["Ge", "4c", 0, 0.7532, 0.25]], "relaxed_in": "r²SCAN", "starting_structure": "a calculated one from the Open Quantum Materials Database"}, "ground_state": {"method": "r²SCAN", "program": "dft", "energy_above_hull_meV_per_atom": 77, "magnetic_order": "none"}, "notes_on_the_results": {"notes": ["The plasma frequency is 5.11 eV along c, 4.19 along a and 2.44 along b, with a root mean square of 4.07. On their own k-mesh, these sums have 0.38 states per eV and atom at the Fermi level.", "The resistivity times λ is 12.8 × 10⁻¹⁶ Ω m² along c, 20.2 along a and 50.7 along b, with a harmonic mean of 20.4."]}, "run_times": {"this_property": ["r²SCAN single point with band energies (8 atoms, 280 k-points, bands at 70 k-points): 14 s on 4 vCPUs (AMD EPYC).", "r²SCAN single point with band energies, 9 runs (8 atoms, 280 k-points): from 11 s (bands at 194 k-points) to 40 s (bands at 1,556 k-points) on 16 vCPUs, summing to 2.9 min.", "BoltzTraP2, band interpolation and Boltzmann transport, 5 runs (8 atoms): from 3 s (5 bands, 70 irreducible k-points) to 51 s (6 bands, 3,112 irreducible k-points) on 4 vCPUs (Intel Xeon), summing to 76 s.", "Together these used 52 vCPU-minutes."]}}